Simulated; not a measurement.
{"series": "Guests making the same hops into vacancies of amorphous Ta₃₆Si₁₄N₅₀, in which only the guest changes", "guest": "Ti", "host": "amorphous Ta₃₆Si₁₄N₅₀", "what": "One Ti atom on a site of Ta, hopping into a vacancy of that site's element beside it. A real glass needn't diffuse by vacancies, which can close up, above all when it's warm.", "method": "Plane-wave PAW DFT in our DFT code, in neutral cells at the host's own lattice, with a Gaussian smearing of 0.1 eV and no vibrational terms. r²SCAN relaxed the atoms to about 0.025 eV/Å, and ran climbing-image elastic bands to 0.06, at the one k-point (¼, ¼, ¼) and without the program's default test that a top has only one unstable direction. Its energies are single points with a search for lower electronic states, on a shifted 2×2×2 mesh, with a smooth cutoff centred on 510 eV, and are extrapolated to no smearing. PBEsol and RPBE have the same structures, scaled to the host's volume in that functional, with no relaxation or search of their own, so a very low barrier can come out negative. They start from r²SCAN's state, or for a foreign guest from V to Ni afresh, with a moment on it.", "search": "The learned potential PET-MAD-S 1.6 tried 24 random vacancies, each with up to three of its nearest like atoms. 20 stayed open at both ends of a hop with a barrier, and each took its easiest such hop. r²SCAN ran 12 of them for the host's own atom, and these are among those that it confirmed. So they aren't a fair sample of all its sites, and probably favour that atom over a guest. A guest starts from that atom's band. The potential also relaxed three bowed paths for it, and r²SCAN ran the lowest that went another way, if that was about as low. Other neighbours' hops, and the vacancy's way back round the guest, weren't tried.", "definitions": "The substitution energy is that of exchanging a host atom for the guest, with both elements as reservoirs. It and the binding count from any lower state to which the host relaxed once its atom was put back (host_settled_by_eV). A vacancy's formation energy is against its own element too. The binding is positive where the guest makes the vacancy cheaper to form. The barrier is the path's top over its start. The activation over the host's own atom is the guest's barrier, less that atom's on the same hop and less the binding. An element's reference is its crystal, relaxed in each functional: hexagonal close-packed Ti; body-centred cubic Ta. A rate is (kT/h) exp(−barrier/kT), with that prefactor assumed, for a guest that is already at the start. It ignores the hop back, and so is no rate of diffusion. Neighbours lie within 0.45 Å of the sum of the two covalent radii. Charges and volumes are Bader's, and are null where the program warned of unstable basins at or beside the guest, and for Be, whose charges proved erratic. Moments are Hirshfeld's, and in a host that is otherwise no magnet a small one on the cell alone may be an artefact. atoms_near lists those within 3.6 Å of the guest, by their x, y and z from it in Å. band is at the one k-point, and gives each image's distance of the guest from its start in Å, and its energy in eV. Of the other bands, an unfinished one was usually stopped as too high, so its top is no saddle, and one to no well ends under 0.05 eV below its top. band's_warnings are the program's own codes. estimated_change_at_a_relaxed_volume_eV comes from the pressures and the bulk modulus, and isn't included in any value.", "lab_check": "This sort of host hasn't been checked. In metallic glasses, changes between guests in the main method's mean activation over the host's own atom missed those in measured activation energies of diffusion by 105% of their size.", "known_errors": "Sites differ, and one guest's barriers in one host scatter by a median 60% of their mean. A missed path leaves a barrier too high. Twice as many bowed paths from another seed moved 48 barriers by a mean of 0.000 eV (0.0% of their mean size). Going from the one k-point to the mesh moved 1309 barriers of voids and vacancies by a mean of 0.05 eV (5% of their mean size), and a 3×3×3 mesh then moved 16 voids' barriers by a mean of 0.02 eV (1% of their mean size). VASP's r²SCAN, on the same structures, differed from 23 barriers by a mean of 0.005 eV (0.5% of their mean size). The test of a top's order left 13 voids' barriers unchanged, 12 of them in metallic glasses. Three more, in trial cells of nitrides, gave no comparison, as the repeat found a lower start. No larger cell was tried.", "the_host": {"cells": "3 periodic cells with no surface, chosen from four or five for a low energy and no strong Bragg peak, though so small a cell can be partly ordered or demixed. Learned potentials quenched them from the melt (NEP89, under 1 GPa, at about 500 K/ps; PET-MAD-S 1.6 at about 200 K/ps), with springs to keep hot anions from pairing. The learned PET-MAD-S 1.6 annealed each briefly and kept whichever of 320 or more local disturbances, swaps of unlike atoms among them, lowered it, and r²SCAN relaxed it to about zero stress. Such a glass can still settle further, and a deposited film can be more porous, less pure or crystalline.", "atoms_in_a_cell": {"N": 56, "Si": 16, "Ta": 40}, "in_r²SCAN_without_spin": {"density_g_cm3": 10.23, "one_cell's_rough_bulk_modulus_GPa": 190, "states_at_the_Fermi_level_per_eV_and_atom": 0.2}}, "over_the_hops": {"on_Ta_sites": {"substitution_energy_eV": {"count": 1, "mean": {"r²SCAN": -1.29, "PBEsol": -1.16, "RPBE": -1.14}, "methods'_agreement_beyond_0.05_eV": {"on_each_member's_sign": {"agree": 1, "disagree": 0}}}, "binding_to_the_vacancy_eV": {"count": 1, "mean": {"r²SCAN": -0.28, "PBEsol": -0.26, "RPBE": -0.24}, "methods'_agreement_beyond_0.05_eV": {"on_each_member's_sign": {"agree": 1, "disagree": 0}}}, "barrier_eV": {"count": 1, "mean": {"r²SCAN": 0.67, "PBEsol": 0.75, "RPBE": 0.62}, "methods'_agreement_beyond_0.05_eV": {"on_each_member's_sign": {"agree": 1, "disagree": 0}}}, "activation_over_the_host's_own_atom_eV": {"count": 1, "mean": {"r²SCAN": -0.06, "PBEsol": 0.03, "RPBE": -0.16}, "methods'_agreement_beyond_0.05_eV": {"on_each_member's_sign": {"agree": 0, "disagree": 0, "too_close_to_tell": 1}}}}}, "hops": [{"hop": 1, "cell": 2, "between_sites_of": "Ta", "barrier_eV": {"r²SCAN": 0.67, "PBEsol": 0.75, "RPBE": 0.62}, "end_over_start_eV": {"r²SCAN": -1.04, "PBEsol": -0.87, "RPBE": -0.95}, "substitution_energy_eV": {"r²SCAN": -1.29, "PBEsol": -1.16, "RPBE": -1.14}, "binding_to_the_vacancy_eV": {"r²SCAN": -0.28, "PBEsol": -0.26, "RPBE": -0.24}, "activation_over_the_host's_own_atom_eV": {"r²SCAN": -0.06, "PBEsol": 0.03, "RPBE": -0.16}, "barrier_of_the_host's_own_atom_eV": {"r²SCAN": 1.01, "PBEsol": 0.99, "RPBE": 1.01}, "vacancy's_formation_energy_with_no_guest_eV": {"r²SCAN": 2.25, "PBEsol": 2.56, "RPBE": 1.8}, "log10_of_the_hop's_rate_per_s": {"100 °C": {"r²SCAN": 3.9, "PBEsol": 2.8, "RPBE": 4.5, "spread": 1.7}, "400 °C": {"r²SCAN": 8.2, "PBEsol": 7.5, "RPBE": 8.5, "spread": 1.0}}, "in_r²SCAN": {"with_no_vacancy": {"distance_from_the_site_Å": 0.1, "neighbours": {"N": {"count": 5, "shortest_Å": 1.97, "mean_Å": 2.08}, "Si": {"count": 1, "shortest_Å": 3.11, "mean_Å": 3.11}, "Ta": {"count": 8, "shortest_Å": 2.85, "mean_Å": 3.12}}, "charge_e": 1.76, "volume_Å³": 8.3, "moment_μB": 0.0}, "at_the_start": {"neighbours": {"N": {"count": 5, "shortest_Å": 1.95, "mean_Å": 2.13}, "Si": {"count": 1, "shortest_Å": 3.04, "mean_Å": 3.04}, "Ta": {"count": 8, "shortest_Å": 2.99, "mean_Å": 3.27}}, "charge_e": 1.82, "volume_Å³": 9.0, "moment_μB": 0.0, "atoms_near": "N -1.16 0.95 1.25; N -1.27 -1.25 -0.81; N 1.07 -1.33 1.02; N -0.66 1.43 -1.59; N 1.22 -0.70 -2.07; Ta 2.08 1.95 0.92; Ta -2.31 0.24 -1.93; Si 0.37 -2.86 0.96; Ta 2.70 0.60 -1.53; Ta -0.17 -2.05 -2.42; Ta 2.65 -0.59 1.80; Ta -3.06 0.46 1.09; Si -1.27 2.70 1.39; N 0.46 3.10 1.31; N -0.98 -2.63 1.98; N 2.05 2.54 -1.09; N 0.42 -3.39 -0.70; N 1.69 0.70 3.07; Ta 0.13 3.42 -1.10"}, "at_the_top": {"neighbours": {"N": {"count": 4, "shortest_Å": 1.96, "mean_Å": 2.1}, "Si": {"count": 1, "shortest_Å": 2.74, "mean_Å": 2.74}, "Ta": {"count": 6, "shortest_Å": 3.11, "mean_Å": 3.31}}, "charge_e": 1.82, "volume_Å³": 10.3, "moment_μB": 0.4, "cell's_moment_μB": 0.9, "moment's_size_in_each_method_μB": {"r²SCAN": 0.4, "PBEsol": 0.0, "RPBE": 0.2}, "atoms_near": "N -1.09 1.38 0.87; N -0.89 -0.91 -1.51; N 1.57 -1.16 0.38; N -0.64 -2.09 1.19; Si 0.73 -2.63 0.24; N -0.43 1.88 -2.29; Ta -2.95 0.90 0.38; N 1.91 1.07 2.33; Ta 3.01 -0.17 1.09; Ta 2.26 2.29 0.24; Ta -1.97 0.67 -2.53; N 1.55 -0.36 -2.90; Si -1.10 3.12 0.66; N 0.76 -3.05 -1.42; Ta -2.63 -1.87 -1.31; N 0.61 3.45 0.49; Ta 0.12 -1.64 -3.15"}, "moving_most_across_the_top": "the guest", "at_the_end": {"neighbours": {"N": {"count": 5, "shortest_Å": 1.93, "mean_Å": 2.06}, "Si": {"count": 2, "shortest_Å": 2.8, "mean_Å": 2.8}, "Ta": {"count": 6, "shortest_Å": 3.04, "mean_Å": 3.36}}, "charge_e": 2.0, "volume_Å³": 8.6, "moment_μB": 0.0}, "jump_Å": 2.36, "neighbours_left_behind": 8, "other_atoms_that_moved_over_1_Å": [], "band": [[0.0, 0.0], [0.1, 0.07], [0.4, 0.42], [0.8, 0.75], [1.4, 0.13], [1.6, -0.02], [1.8, 0.07], [2.2, -0.72], [2.4, -1.07]], "moved_with_spin": false, "rise_in_the_cell's_pressure_from_start_to_top_GPa": 0.41, "estimated_change_at_a_relaxed_volume_eV": {"barrier": 0.01}}}], "run_times": ["r²SCAN relaxations and elastic bands in our DFT code, for a hop into a vacancy, 2 runs (111 atoms): 35 to 38 s each on one H200.", "searches for lower electronic states, and single points in r²SCAN, PBEsol and RPBE, in our DFT code, 5 runs (111 to 112 atoms): 41 to 115 s each on one H200.", "a search for paths on the learned potential PET-MAD-S 1.6 (111 atoms): 825 s on 4 vCPUs (AMD EPYC).", "r²SCAN relaxations in our DFT code, of a guest on the host's site (112 atoms): 228 s on 8 vCPUs (Intel Xeon).", "r²SCAN relaxation of an element's crystal in our DFT code, 2 runs (1 to 2 atoms): 11 to 12 s each on 8 vCPUs (AMD EPYC).", "PBEsol relaxation of an element's crystal in our DFT code, 2 runs (1 to 2 atoms): 8 s each on 8 vCPUs (AMD EPYC).", "RPBE relaxation of an element's crystal in our DFT code, 2 runs (1 to 2 atoms): 8 to 9 s each on 8 vCPUs (AMD EPYC).", "searches for lower electronic states, and single points in r²SCAN, PBEsol and RPBE, in our DFT code (112 atoms): 43 s on one H100."]}